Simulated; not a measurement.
{"formula": "Sc3As2S", "space_group": "P-3m1", "property": "relaxed structure and formation energy", "method": {"name": "r²SCAN", "program": "dft", "known_error": "On compounds other than oxides and halides in our tests, it missed measured formation enthalpies by 0.06 eV per atom and volumes by 1.6% on average. Its competing phases and elements may have used any of our builds. Put on one zero, their energies agreed within 0.13 meV per atom in nine of ten, but about one magnetic run in fifty ended in another state."}, "notes": ["A learned potential took the relaxation's first steps, and DFT finished it. No distortion of lower symmetry was looked for, except any that an order of spins or orbitals brings, so the crystal may be unstable against one.", "The hull is built from a list of measured and predicted phases of these elements, in the same method. Most of those were relaxed by a learned potential and then loosely by DFT, which in a few left the potential's cell as it was.", "In our tests the cohesive energies of 22 transition metals missed by 0.4 eV per atom on average, and a compound carries its elements' errors in proportion.", "The states at the Fermi level are averaged over about 0.1 eV.", "A label such as Sc1 counts that element's sites, in the structure's order.", "The formation energy is relative to hcp Sc (ferromagnetic in r²SCAN, unlike the real metal; the moments lower that metal by about 40 meV per Sc atom), black As (not its usual form) and orthorhombic S₈."], "values": {"formation_energy_eV_per_atom": -1.785, "energy_above_hull_meV_per_atom": 12, "cohesive_energy_eV_per_atom": 5.25, "band_gap_eV": 0.0, "states_at_fermi_level_per_eV_per_atom": 0.29, "unenhanced_sommerfeld_coefficient_mJ_per_K2_per_mol_of_atoms": 0.69, "density_g_per_cm3": 4.47, "volume_Å3_per_atom": 19.6, "magnetic_order": "none", "dimensions_of_bonding": 3, "is_polar": false, "nearest_neighbours_Å": {"Sc–As": 2.68, "Sc–S": 2.69}, "neighbours": {"Sc1": "6 As at 2.72 Å [ScAs₆ octahedron]", "Sc2": "3 As at 2.68 Å and 3 S at 2.69 Å [ScAs₃S₃ octahedron]", "As": "6 Sc (3 at 2.68 and 3 at 2.72 Å)", "S": "6 Sc at 2.69 Å"}, "shortest_distances_of_other_pairs_Å": {"Sc–Sc": 3.8}, "lowest_mixture_of_other_formulas": [{"formula": "Sc5As4S", "space_group": "I4/m", "share_of_atoms": 0.833, "formation_energy_eV_per_atom": -1.726, "structure_is_by_analogy": true}, {"formula": "ScS", "space_group": "P6_3/mmc", "share_of_atoms": 0.167, "formation_energy_eV_per_atom": -2.123, "structure_is_by_analogy": true}], "energy_above_that_mixture_meV_per_atom": 7}, "structure": {"cell": {"a": 3.813, "c": 9.339}, "sites": [["Sc", "1a", 0, 0, 0], ["Sc", "2d", "1/3", "2/3", 0.3345], ["As", "2d", "1/3", "2/3", 0.8293], ["S", "1b", 0, 0, 0.5]], "relaxed_in": "r²SCAN", "before_relaxation": {"source": "a calculated one from the Open Quantum Materials Database", "space_group": "P-3m1", "cell": {"a": 3.82, "c": 9.348}, "sites": [["Sc", "1a", 0, 0, 0], ["Sc", "2d", "1/3", "2/3", 0.336], ["As", "2d", "1/3", "2/3", 0.8292], ["S", "1b", 0, 0, 0.5]]}}, "notes_on_the_results": {"notes": ["Through its 6 As, Sc1 shares edges with 12 Sc, and corners with 6 Sc (Sc–As–Sc 179°). Through its 3 As and 3 S, Sc2 shares edges with 12 Sc, and corners with 6 Sc (Sc–S/As–Sc 179 to 180°).", "The crystal lies 12 meV per atom above another structure of this formula, one from OQMD in space group Immm. That structure has a formation energy of −1.797 eV per atom and 19.6 Å³ per atom, and is listed with 6 atoms in its primitive cell. On its own mesh of k-points, that structure's gap is zero in r²SCAN.", "No lower state came from starting with parallel spins."]}, "run_times": {"relaxation_and_ground_state": ["The learned potential PET-MAD, first guess at the structure, which DFT may not use (6 atoms): 14 s on 4 vCPUs (AMD EPYC).", "r²SCAN single point, 5 runs (6 atoms): from 6 s (243 k-points, light settings) to 9 s (882 k-points) on 4 vCPUs (AMD EPYC), summing to 38 s.", "r²SCAN relaxation (6 atoms, 400 k-points, 4 steps): 11 s on 4 vCPUs (AMD EPYC).", "r²SCAN single point with band energies (6 atoms, 500 k-points, bands at 235 k-points): 14 s on 4 vCPUs (AMD EPYC).", "Together these used 5.1 vCPU-minutes."]}}